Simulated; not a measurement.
{"formula": "GaN", "space_group": "Fm-3m", "property": "relaxed structure and formation energy", "method": {"name": "r²SCAN", "program": "dft", "known_error": "On compounds other than oxides and halides in our tests, it missed measured formation enthalpies by 0.06 eV per atom and volumes by 1.6% on average. Its competing phases and elements may have used any of our builds. Put on one zero, their energies agreed within 0.13 meV per atom in nine of ten, but about one magnetic run in fifty ended in another state."}, "notes": ["A learned potential took the relaxation's first steps, and DFT finished it. No distortion of lower symmetry was looked for, except any that an order of spins or orbitals brings, so the crystal may be unstable against one.", "The hull is built from a list of measured and predicted phases of these elements, in the same method. Most of those were relaxed by a learned potential and then loosely by DFT, which in a few left the potential's cell as it was.", "The formation energy is relative to α-Ga and N₂ molecules.", "A real form can lie above another if it is made at high pressure or temperature. DFT can also misrank two forms, as r²SCAN puts rutile above anatase, and hcp Co above bcc.", "The gap in r²SCAN is typically 20 to 30% too narrow, by our tests."], "structure": {"cell": {"a": 4.217}, "sites": [["Ga", "4a", 0, 0, 0], ["N", "4b", 0.5, 0.5, 0.5]], "relaxed_in": "r²SCAN", "before_relaxation": {"source": "a calculated one from the Materials Project", "space_group": "Fm-3m", "cell": {"a": 4.27}, "sites": [["Ga", "4a", 0, 0, 0], ["N", "4b", 0.5, 0.5, 0.5]]}}, "values": {"formation_energy_eV_per_atom": -0.179, "energy_above_hull_meV_per_atom": 475, "cohesive_energy_eV_per_atom": 3.99, "band_gap_eV": 1.16, "gap_is_direct": false, "least_direct_gap_eV": 3.38, "density_g_per_cm3": 7.42, "volume_Å3_per_atom": 9.37, "magnetic_order": "none", "dimensions_of_bonding": 3, "is_polar": false, "nearest_neighbours_Å": {"Ga–N": 2.11}, "neighbours": {"Ga": "6 N at 2.11 Å [GaN₆ octahedron]", "N": "6 Ga at 2.11 Å"}, "shortest_distances_of_other_pairs_Å": {"Ga–Ga": 2.98}, "lowest_mixture_of_other_formulas": [{"formula": "N2", "space_group": "Pa-3", "share_of_atoms": 0.5, "formation_energy_eV_per_atom": -0.016, "structure_is_from": "the Materials Project"}, {"formula": "Ga", "share_of_atoms": 0.5}], "energy_above_that_mixture_meV_per_atom": -171}, "measured": ["Measured on GaN (hexagonal): band gap 3.4 eV (298 K, direct, approximate).", "Measured on GaN (2H, P63mc): band gap 3.39 eV (300 K).", "Measured on GaN (wurtzite, P63mc): band gap 3.45 eV (298 K).", "Measured on GaN (P63mc): band gap 3.3 eV (0 K, direct).", "Measured on GaN (hexagonal, P63mc): band gap 3.4 eV.", "Measured on GaN (wurtzite, P63mc): band gap 3.5 eV.", "Measured on GaN (P63mc): cohesive energy 203 kcal/mol (heat of atomisation at 298 K).", "Measured on GaN (P63mc): cohesive energy 4.56 eV per atom.", "Measured on GaN (P63mc): cohesive energy 4.48 eV per atom (printed per chemical bond, four bonds per atom pair).", "Measured on GaN (wurtzite, P63mc): density 6.095 g/cm³ (300 K).", "Measured on GaN (P63mc): density 6.1 g/cm³ (298 K).", "Measured on GaN (zincblende, wurtzite): density 6.1 g/cm³ (300 K).", "Measured on GaN (P63mc): formation enthalpy -130 kJ/mol (a quantity whose measured values have been debated).", "Measured on GaN (P63mc): formation enthalpy -100 kJ/mol.", "Measured on GaN (P63mc): formation enthalpy -37.7 kcal/mol, or -0.817 eV/atom (standard heat of formation extracted from N2 equilibrium pressure curve, equilibrium N2 pressure).", "Measured on GaN (P63mc): volume 11.52 Å³/atom (diffraction)."], "notes_on_the_results": {"notes": ["Through its 6 N, Ga shares edges with 12 Ga, and corners with 6 Ga (Ga–N–Ga 180°).", "The crystal lies 475 meV per atom above another structure of this formula, one from the Materials Project in space group P6_3mc. That structure has a formation energy of −0.653 eV per atom and 11.4 Å³ per atom, and is listed with 4 atoms in its primitive cell. On its own mesh of k-points, that structure's gap is 2.4 eV in r²SCAN.", "The relaxed crystal is itself among the listed phases, one from the Materials Project, and the Materials Project or the COD lists a sample in its space group.", "No moments survive from a start with parallel spins.", "The band gap is indirect, from a point near k = (0.35, 0.35, 0.02) to X. The least direct gap lies at Γ. Here k is in the reciprocal axes of the conventional cell."]}, "run_times": {"relaxation_and_ground_state": ["r²SCAN single point, 2 runs (2 atoms): 3 s (8×8×8 k-mesh, spin-polarised) and 6 s (2,000 k-points) on 4 vCPUs (Intel Xeon).", "r²SCAN relaxation (2 atoms, 8×8×8 k-mesh, 4 steps): 3 s on 4 vCPUs (Intel Xeon Platinum 8375C).", "r²SCAN single point with band energies, 3 runs (2 atoms, 8×8×8 k-mesh): from 3 s (bands at 20 k-points) to 5 s (bands at 11 k-points) on 4 vCPUs, summing to 13 s.", "Together these used 1.7 vCPU-minutes."]}}